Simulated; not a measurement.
{"reaction": "Sn(NMe2)2(OiPr)2 → Sn(NMe2)(OiPr)2 + NMe2", "what": "Loss of NMe2 from bis(dimethylamido)diisopropoxotin as a radical, in the gas", "ligands": {"NMe2": "dimethylamido", "OiPr": "isopropoxo"}, "about": "Each species is calculated as one uncharged molecule in vacuum, in its lowest form found, whatever its form in a real solid, liquid or vapour. Molecules are chosen to fill series, and some have never been made.", "series": ["Loss of NMe2 from M(NMe2)2(OiPr)2 as a radical, in the gas", "Loss of NMe2 from Sn(NMe2)2Z2 as a radical, in the gas", "Loss of NMe2 from Sn(NMe2)ₙ(OiPr)₄₋ₙ as a radical, in the gas"], "method": {"program": "The DFT code, in Gaussian basis sets, with all electrons and scalar relativity (X2C).", "structures": "Shapes, conformers and spins were searched with the learned potential OrbMol-v2. The lowest few of each spin were then relaxed in PBE0-D3(BJ), which also gave the harmonic vibrations. That used x2c-TZVPPall on C and H, and the energies' basis on other atoms.", "energies": "Single points on those structures, each with a search for lower electronic states, in x2c-TZVPPall (quadruple zeta from K on) with added diffuse functions, and with no counterpoise correction. Open shells are unrestricted, and so is a singlet where that lowers it. Each species has the spin that is lowest in ωB97M-V, which is the main method. ωB97M(2) is a double hybrid.", "thermal_terms": "An ideal gas at 1 bar, of rigid rotors with PBE0-D3(BJ)'s unscaled harmonic vibrations. The entropy of modes under about 100 cm⁻¹ is damped by Grimme's formula. Only one conformer counts, so entropies and free energies of floppy molecules are rough. All the methods share these terms, and the spin–orbit shift.", "charges_and_bond_orders": "Intrinsic charges and spin populations come from the DFT code's own form of intrinsic atomic orbitals, and bond orders are Wiberg–Mayer indices in similar orbitals.", "spin_orbit_coupling": "Its shift is that of self-consistent two-component PBE0, in a triple-zeta basis with spin–orbit core potentials on heavy atoms. A light degenerate radical has its first-order lowering instead, and a free F, Cl or Br atom has its hydride's shift plus that lowering (an atom's from the DFT code's built-in PBE atom)."}, "check_against_measurements": "This reaction counts as unchecked, as the check had too few cases like it. On 36 measured main-group bond enthalpies (nearly all to H, halogens or alkyls, and none of them to Ga or In), ωB97M-V is off by a mean of 10 kJ/mol (3.1%), and passes the marks that were set beforehand.", "check_of_the_search": "Of 139 random reactions that were searched again, with 2.5 times the effort and other random starts, 0 of 263 species and 2 of 32 saddles came out over 4 kJ/mol lower. The largest fall in a barrier was 41 kJ/mol (13%). The reaction enthalpies moved by a mean of 0.1 kJ/mol (0.04%). That leaves out 1 whose repeat hadn't ended.", "products_less_reactants": {"enthalpy_at_298_K_kJ_per_mol": {"ωB97M-V": 246.0, "PBE0-D3(BJ)": 218.8, "r²SCAN-D4": 190.5, "ωB97M(2)": 252.1}, "agreement": "The 4 values agree on its sign. They span 62 kJ/mol, or 25% of ωB97M-V's.", "no_value": {"CCSD(T)": "Its runs in the two bases took different reference determinants, or differ too much to be combined."}, "its_parts_kJ_per_mol": {"ωB97M-V electronic energy": 260.5, "spin–orbit shift": -0.1, "PBE0-D3(BJ) zero-point energy": -17.6, "heating to 298 K": 3.2}, "PBE0-D3(BJ)_entropy_at_298_K_J_per_mol_K": 216, "ωB97M-V_Gibbs_energy_at_1_bar_kJ_per_mol": {"298 K": 182, "500 K": 137, "700 K": 93}, "D3(BJ)_dispersion's_part_of_PBE0's_value_kJ_per_mol": 24.6}, "the_broken_bond_in_PBE0-D3(BJ)": {"ligand": "NMe2", "distances_Å": {"Sn–N": 2.002}, "bond_order": 0.82, "relaxed_force_constant_N_per_m": 283, "ligand's_intrinsic_charge_e": -0.34, "ligand's_Bader_charge_e": -0.51, "electronic_energy_to_part_the_unrelaxed_fragments_kJ_per_mol": 269, "their_relaxation_afterwards_kJ_per_mol": {"the rest": -35, "the ligand": -2}}, "ceilings_on_the_rate": {"method": "A rough ceiling, as no path was searched: the equilibrium constant, times the rate at which the two products would rejoin if every collision of hard spheres 5 Å across did so, and at most kT/h. A barrier to rejoining, a change of spin or the need to line up makes the real rate lower, perhaps by powers of ten. It's the forward rate alone, in the high-pressure limit, so a small molecule at a reactor's pressure can be far slower, and a surface far faster. The rates aren't checked against measurements, and an error of 10 kJ/mol changes one 8-fold at 300 °C. The methods share their entropies, whose error can be tenfold too, and isn't in the spread.", "200 °C": {"log10_of_the_rate_per_s": {"ωB97M-V": -6.0, "PBE0-D3(BJ)": -3.0, "r²SCAN-D4": 0.1, "ωB97M(2)": -6.7}, "spread_across_methods_in_powers_of_ten": 6.8, "in_ωB97M-V": {"set_by": "the products' parting", "ΔH_kJ_per_mol": 245, "log10_of_the_prefactor_of_exp(−ΔH/RT)_per_s": 21.0}}, "300 °C": {"log10_of_the_rate_per_s": {"ωB97M-V": -1.3, "PBE0-D3(BJ)": 1.2, "r²SCAN-D4": 3.8, "ωB97M(2)": -1.8}, "spread_across_methods_in_powers_of_ten": 5.6, "in_ωB97M-V": {"set_by": "the products' parting", "ΔH_kJ_per_mol": 244, "log10_of_the_prefactor_of_exp(−ΔH/RT)_per_s": 21.0}}, "400 °C": {"log10_of_the_rate_per_s": {"ωB97M-V": 2.0, "PBE0-D3(BJ)": 4.1, "r²SCAN-D4": 6.3, "ωB97M(2)": 1.5}, "spread_across_methods_in_powers_of_ten": 4.8, "in_ωB97M-V": {"set_by": "the products' parting", "ΔH_kJ_per_mol": 243, "log10_of_the_prefactor_of_exp(−ΔH/RT)_per_s": 20.9}}}, "species": [{"species": "Sn(NMe2)2(OiPr)2", "name": "bis(dimethylamido)diisopropoxotin", "formula": "C10H26N2O2Sn", "spin": "singlet", "starts_relaxed": {"by the learned potential": 48, "by DFT, until clearly higher": 2}, "in_PBE0-D3(BJ)": {"bonds_to_the_centre": [{"ligand": "NMe2", "count": 2, "distances_Å": {"Sn–N": 1.999}, "bond_order": 0.82, "relaxed_force_constant_N_per_m": 290, "ligand's_intrinsic_charge_e": -0.34}, {"ligand": "OiPr", "count": 2, "distances_Å": {"Sn–O": 1.966}, "bond_order": 0.69, "relaxed_force_constant_N_per_m": 303, "ligand's_intrinsic_charge_e": -0.47}], "angles_degrees": {"N–Sn–N": [107], "N–Sn–O": [101, 102, 118, 122], "O–Sn–O": [109]}, "centre's_charge_e": {"intrinsic": 1.61, "Bader": 2.3}, "dipole_moment_D": 0.66, "highest_filled_level_eV": -6.11, "orbital_gap_eV": 5.67, "zero_point_energy_kJ_per_mol": 943.7, "entropy_at_298_K_J_per_mol_K": 651, "strongest_harmonic_infrared_bands_[cm⁻¹,km/mol]": [[996, 307], [1168, 162], [2958, 258], [2964, 143], [3017, 243]], "atoms_Å": "Sn 0.000 0.000 0.000; C 2.926 -0.579 0.220; N 1.772 -0.079 0.923; C 2.089 0.842 1.985; H 3.528 0.218 -0.245; H 3.585 -1.119 0.912; H 2.626 -1.276 -0.565; H 2.624 1.738 1.631; H 2.733 0.353 2.727; H 1.180 1.162 2.496; C -1.076 -1.841 -2.105; N -0.246 -1.757 -0.929; C -0.281 -2.949 -0.117; H -1.026 -0.914 -2.676; H -0.725 -2.656 -2.751; H -2.134 -2.043 -1.872; H -1.291 -3.196 0.246; H 0.373 -2.846 0.751; H 0.076 -3.809 -0.699; C -3.172 0.771 2.725; C -2.516 0.839 1.361; C -3.263 0.008 0.334; O -1.178 0.412 1.519; H -4.193 1.156 2.686; H -3.201 -0.263 3.076; H -2.605 1.361 3.446; H -2.522 1.886 1.024; H -2.827 0.127 -0.662; H -3.232 -1.049 0.609; H -4.308 0.316 0.268; C -0.072 3.397 -0.285; C 0.227 2.571 -1.521; C 1.718 2.482 -1.790; O -0.359 1.287 -1.450; H -1.148 3.455 -0.112; H 0.316 4.412 -0.389; H 0.394 2.954 0.601; H -0.251 3.054 -2.383; H 2.145 3.472 -1.969; H 1.911 1.859 -2.664; H 2.237 2.044 -0.933"}}, {"species": "Sn(NMe2)(OiPr)2", "name": "(dimethylamido)diisopropoxotin", "formula": "C8H20NO2Sn", "spin": "doublet", "⟨S²⟩_in_ωB97M-V": 0.768, "starts_relaxed": {"by the learned potential": 40, "by DFT, until clearly higher": 2}, "in_PBE0-D3(BJ)": {"bonds_to_the_centre": [{"ligand": "NMe2", "count": 1, "distances_Å": {"Sn–N": 2.135}, "bond_order": 0.82, "relaxed_force_constant_N_per_m": 67, "ligand's_intrinsic_charge_e": -0.04}, {"ligand": "OiPr", "count": 1, "distances_Å": {"Sn–O": 2.003}, "bond_order": 0.69, "relaxed_force_constant_N_per_m": 236, "ligand's_intrinsic_charge_e": -0.49}, {"ligand": "OiPr", "count": 1, "distances_Å": {"Sn–O": 1.986}, "bond_order": 0.73, "relaxed_force_constant_N_per_m": 260, "ligand's_intrinsic_charge_e": -0.5}], "angles_degrees": {"N–Sn–O": [94, 96], "O–Sn–O": [103]}, "centre's_charge_e": {"intrinsic": 1.03, "Bader": 1.5}, "centre's_intrinsic_spin_population": 0.28, "dipole_moment_D": 3.16, "highest_filled_level_eV": -6.28, "orbital_gap_eV": 2.63, "zero_point_energy_kJ_per_mol": 723.4, "entropy_at_298_K_J_per_mol_K": 588, "strongest_harmonic_infrared_bands_[cm⁻¹,km/mol]": [[994, 111], [1149, 166], [1165, 142], [2989, 196], [3126, 160]], "atoms_Å": "Sn 0.000 0.000 0.000; C -1.516 -0.417 2.670; N -1.603 -0.644 1.255; C -2.351 -1.813 0.892; H -2.526 -0.248 3.067; H -1.098 -1.274 3.214; H -0.912 0.468 2.872; H -2.368 -1.926 -0.192; H -3.384 -1.699 1.243; H -1.957 -2.731 1.350; C -2.019 -0.565 -3.731; C -0.768 -0.434 -2.883; C 0.276 0.435 -3.563; O -1.149 0.102 -1.638; H -2.754 -1.198 -3.232; H -2.467 0.420 -3.884; H -1.790 -0.999 -4.707; H -0.341 -1.442 -2.751; H 1.175 0.518 -2.946; H -0.119 1.440 -3.722; H 0.568 0.019 -4.530; C -1.279 3.681 1.488; C -1.009 2.795 0.287; C -0.589 3.602 -0.926; O 0.011 1.878 0.645; H -0.370 4.219 1.766; H -2.062 4.411 1.268; H -1.596 3.082 2.344; H -1.935 2.257 0.036; H -0.426 2.943 -1.779; H 0.340 4.136 -0.715; H -1.356 4.332 -1.199"}}, {"species": "NMe2", "name": "dimethylaminyl radical", "formula": "C2H6N", "smiles": "C[N]C", "spin": "doublet", "⟨S²⟩_in_ωB97M-V": 0.754}], "run_times": ["search over shapes, conformers and spins, with the learned potential OrbMol-v2, 3 runs (9 to 41 atoms): 11 to 647 s each on 4 vCPUs (AMD EPYC).", "PBE0-D3(BJ) relaxations and vibrations, in the DFT code, 2 runs (32 to 41 atoms): 738 to 824 s each on 16 vCPUs (AMD EPYC).", "single points in four functionals, with PBE0's charges and bond orders, in the DFT code, 2 runs (32 to 41 atoms): 178 to 343 s each on 16 vCPUs (AMD EPYC).", "PBE0-D3(BJ) relaxations and vibrations, in the DFT code (9 atoms): 16 s on 4 vCPUs (AMD EPYC).", "single points in four functionals, with PBE0's charges and bond orders, in the DFT code (9 atoms): 31 s on 4 vCPUs (AMD EPYC).", "PBE0 single points without and with spin–orbit coupling, in the DFT code, 2 runs (32 to 41 atoms): 36 to 194 s each on 16 vCPUs (AMD EPYC).", "CCSD(T) in a triple-zeta basis, and MP2 in a quadruple-zeta one, in the DFT code (41 atoms): 309 s on one H100.", "CCSD(T) in a triple-zeta basis, and MP2 in a quadruple-zeta one, in the DFT code (32 atoms): 522 s on one H200.", "CCSD(T), not tried on CPUs once it had given no value on a GPU: 1 s on 4 vCPUs (AMD EPYC).", "PBE0 single points without and with spin–orbit coupling, in the DFT code (9 atoms): 23 s on 4 vCPUs (AMD EPYC).", "CCSD(T) in a triple-zeta basis, and MP2 in a quadruple-zeta one, in the DFT code (9 atoms): 28 s on 8 vCPUs (AMD EPYC).", "PBE0-D3(BJ) single points of the two unrelaxed fragments, in the DFT code (32 atoms): 14 s on 16 vCPUs (AMD EPYC)."]}